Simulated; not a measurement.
{"formula": "YAu2(SO4)4", "space_group": "C2/m", "property": "lattice thermal conductivity", "of": {"temperature_K": 300}, "method": {"name": "the phonons' Boltzmann equation with three-phonon, four-phonon and isotope scattering but none by spins, and wave-like tunnelling between branches, on forces from r²SCAN", "program": "The DFT code, phono3py 4.13 and FourPhonon 1.3, with our own scripts for the force constants", "known_error": "In our test of r²SCAN near 300 K on 44 crystals that are bonded in three dimensions, it lay typically 13% above single crystals' measured values and 50% above polycrystals', and one in ten was off by a factor of 2. None of those was a metal or a magnet, or held hydrogen."}, "notes": ["The crystal is taken as perfectly ordered, and any mixing of its elements on one kind of site, as in a solid solution, would usually lower the conductivity, and greatly if their masses differ widely.", "The conductivity is a mean over directions, for the perfect lattice as it is at 0 K, whether or not that survives to this temperature.", "The force constants were fitted to the forces in 66 randomly displaced supercells, with Born charges found by perturbation theory with PBEsol+U, on the crystal as relaxed in that, with a U of 2.5 eV on Au.", "The forces are those of the ferromagnetic state that was calculated, at 0 K. Heat that the spins carry is left out, and so is their scattering of phonons. That scattering would lower the lattice's part, above all where the spins are disordered. In our test at 300 K, MnF₂, MnO and MnTe, and NiO and Fe₂O₃ with a U, came out at 0.7 to 1.4 times their measured conductivities, but Cr₂O₃ at 3.4 times.", "The strongest bonds set the cubic forces' share, which says little of a loosely held atom.", "The carriers' medians are weighted by the heat that each mode carries, and that of the free path needn't be the product of the other two. These medians follow whichever modes still carry the heat, so more scattering can raise them.", "The carriers' speed along a direction is only its part that way, and the figures that name no direction are of the mean.", "Branches are counted from the lowest at each wavevector.", "The phonons' mesh has 250 wavevectors, and a listed mode's share of the heat is that of all its equivalent wavevectors together. The modes nearest Γ also stand for the longer waves that the mesh misses, so their shares, and those of the lowest frequencies, depend on the mesh. The four-phonon rates are sampled at random, so the lifetime and share of a mode that is scattered mostly that way can be far off.", "Tunnelling between branches is in the conductivity, and is left out of the shares of the heat and of the medians.", "An element's sites are numbered in the order in which the structure lists them.", "The heat capacity and the diffusivity too are the vibrations' alone.", "Wavevectors q are in the reciprocal axes of the conventional cell.", "The values leave out spin–orbit coupling.", "The remaining notes are on the crystal's structure and ground state.", "r²SCAN can choose the wrong magnetic order, or give one to a crystal that really has none."], "caution": "Some of these results are doubtful; see the notes after them.", "values": {"conductivity_W_per_m_K": 2.1, "conductivity_by_axis_W_per_m_K": {"a": 1.8, "b": 2.9, "c": 1.4}, "principal_conductivities_W_per_m_K": [1.3, 2.2, 2.9], "isotopically_pure_conductivity_W_per_m_K": 2.1, "conductivity_in_100_nm_grains_W_per_m_K": 1.8, "conductivity_by_axis_within_one_100_nm_grain_W_per_m_K": {"a": 1.4, "b": 2.5, "c": 1.2}, "frequency_below_which_heat_is_carried_in_100_nm_grains_cm-1": {"50%": 53, "90%": 303}, "percent_of_heat_by_the_lowest_three_branches_in_100_nm_grains": 58, "lattice_thermal_diffusivity_mm2_per_s": 1.1, "isochoric_heat_capacity_MJ_per_m3_K": 1.94, "heat_carriers": {"median_free_path_nm": 13, "median_speed_km_per_s": 2.3, "median_lifetime_ps": 5.6, "percent_of_heat_capacity_that_carries_half_the_heat": 1.2}, "heat_carriers_along_the_best_direction": {"median_speed_km_per_s": 1.8, "median_lifetime_ps": 4.3, "percent_of_heat_capacity_that_carries_half_the_heat": 1.2}, "heat_carriers_along_the_worst_direction": {"median_speed_km_per_s": 1.5, "median_lifetime_ps": 7.0, "percent_of_heat_capacity_that_carries_half_the_heat": 0.4}, "frequency_below_which_heat_is_carried_cm-1": {"50%": 47, "90%": 213}, "percent_of_heat_by_frequency_cm-1": {"0 to 50": 54, "50 to 100": 22, "100 to 150": 8, "150 to 200": 5, "200 to 250": 2, "250 to 300": 1, "300 to 350": 1, "350 to 400": 0, "400 to 450": 2, "over 450": 5}, "percent_of_heat_by_branch": {"1": 16, "2": 26, "3": 23, "4": 4, "5": 2, "6": 2, "7 to 69": 26}, "modes_that_carry_the_most_heat": [{"branch": 3, "at": "q = (1/5, 0, −1/5)", "equivalent_wavevectors": 2, "frequency_cm-1": 31, "speed_km_per_s": 3.5, "lifetime_ps": 29, "percent_of_heat": 4.0}, {"branch": 3, "at": "q = (0, 1/5, 0)", "equivalent_wavevectors": 2, "frequency_cm-1": 42, "speed_km_per_s": 5.1, "lifetime_ps": 15, "percent_of_heat": 3.9}, {"branch": 2, "at": "q = (1/5, 1/5, 0)", "equivalent_wavevectors": 4, "frequency_cm-1": 33, "speed_km_per_s": 2.9, "lifetime_ps": 23, "percent_of_heat": 3.3}, {"branch": 3, "at": "q = (1/5, 1/5, −1/5)", "equivalent_wavevectors": 4, "frequency_cm-1": 47, "speed_km_per_s": 4.4, "lifetime_ps": 7.5, "percent_of_heat": 2.7}, {"branch": 2, "at": "q = (1/5, 0, 0)", "equivalent_wavevectors": 2, "frequency_cm-1": 18, "speed_km_per_s": 3.1, "lifetime_ps": 23, "percent_of_heat": 2.4}, {"branch": 2, "at": "q = (1/5, 1/5, −1/5)", "equivalent_wavevectors": 4, "frequency_cm-1": 35, "speed_km_per_s": 3.0, "lifetime_ps": 14, "percent_of_heat": 2.2}, {"branch": 2, "at": "q = (0, 1/5, 1/5)", "equivalent_wavevectors": 4, "frequency_cm-1": 29, "speed_km_per_s": 2.5, "lifetime_ps": 19, "percent_of_heat": 2.2}, {"branch": 1, "at": "q = (0, 0, 1/5)", "equivalent_wavevectors": 2, "frequency_cm-1": 14, "speed_km_per_s": 2.8, "lifetime_ps": 24, "percent_of_heat": 2.0}], "heat_capacity_weighted_anharmonic_linewidth_percent_of_frequency": 2.6, "cubic_forces_at_classical_thermal_displacements_percent_of_harmonic": 13, "four_phonon_percent_of_heat_carrying_phonons_scattering": 16, "tunnelling_percent_of_conductivity": 15}, "structure": {"cell": {"a": 8.845, "b": 8.86, "c": 8.578, "beta": 108.41}, "sites": [["Y", "2a", 0, 0, 0], ["Au", "2c", 0, 0, 0.5], ["Au", "2d", 0, 0.5, 0.5], ["S", "8j", 0.1724, 0.2509, 0.7435], ["O", "8j", 0.0238, 0.3496, 0.6801], ["O", "8j", 0.1409, 0.1581, 0.8699], ["O", "8j", 0.1873, 0.1582, 0.605], ["O", "8j", 0.1863, 0.1548, 0.1968]], "relaxed_in": "r²SCAN", "starting_structure": "a guess, made by putting other elements into another crystal's structure, and relaxing or resizing it with learned potentials"}, "ground_state": {"method": "r²SCAN", "program": "dft", "energy_above_hull_meV_per_atom": 16, "magnetic_order": "ferromagnetic", "kind_of_order_is_decided_in_this_method": false}, "notes_on_the_results": {"notes": ["Those differ slightly, which adds to the error of any difference between the runs, and can by itself fail a check.", "The direction of the lowest principal value lies 25° from c.", "The conductivity would be 18% higher without four-phonon scattering, and unchanged in the relaxation-time approximation.", "Our own correction for the longest sound waves, which phono3py's mesh samples poorly, gives 13% of the conductivity.", "The grains' walls are taken to scatter every phonon. The conductivity in grains includes 0.33 W/(m K) of tunnelling, which was calculated again with the walls' scattering added to the modes' widths. The values by axis within one grain include tunnelling.", "Tunnelling isn't calculated again for the mean values without four-phonon scattering and with one isotope of each element, but is held at 0.33 W/(m K).", "By the fitted force constants, the lowest optical mode at Γ is 80 cm⁻¹, with 91% of its kinetic energy on Au (62% on Au1 and 28% on Au2); and the lowest mode of the waves that double the cell, at the zone-boundary point q = (1, 0, 0), is 28 cm⁻¹, moving the atoms mostly along b, with 43% of its kinetic energy on Au (31% on Au2 and 13% on Au1), 38% on O (12% on O2) and 18% on S. Under 40 cm⁻¹ the fit can be off by tens of cm⁻¹, and can hide a weak instability. A mode can be low because its atoms are heavy, so these shares needn't show which atom is held most loosely.", "A separate calculation of its harmonic spectrum, by frozen waves, found no imaginary mode at its own wavevectors.", "The remaining notes are on the crystal's structure and ground state.", "The magnetic order is undecided, since the lowest states are too close to rank with confidence.", "The gap depends on the order: in r²SCAN and on the same k-points, another state, with opposed spins and no net moment, has a gap that is 0.08 eV wider.", "Without a U, the gap in r²SCAN of a compound with moments on an open d shell can be several times too narrow."]}, "run_times": {"this_property": ["Drawing of randomly displaced supercells: 2 s on 4 vCPUs (Intel Xeon).", "r²SCAN single point, 71 runs (spin-polarised): from 11 s (69 atoms, 6 k-points) to 96 s (115 atoms, 6 k-points) on 16 vCPUs (AMD EPYC), summing to 50 min.", "r²SCAN single point, 3 runs (spin-polarised): from 2.2 min (115 atoms, 3 k-points) to 2.6 min (92 atoms, 6 k-points) on 16 vCPUs (AMD EPYC), summing to 7.0 min.", "PBEsol+U single point, 4 runs (23 atoms, spin-polarised): from 9 s (18 k-points, light settings) to 22 s (32 k-points) on 4 vCPUs (AMD EPYC), summing to 57 s.", "PBEsol+U single point, 2 runs (23 atoms, spin-polarised): 18 s (147 k-points) and 19 s (144 k-points) on 16 vCPUs (AMD EPYC).", "PBEsol+U search for the lowest filling of the orbitals, 2 runs (23 atoms, 9 k-points, spin-polarised, light settings): 7 to 9 s each on 4 vCPUs (AMD EPYC).", "PBEsol+U relaxation (23 atoms, 64 k-points, spin-polarised, 10 steps): 29 s on 16 vCPUs (AMD EPYC).", "PBEsol+U single point with band energies, 3 runs (23 atoms, 147 k-points, spin-polarised): from 17 s (bands at 27 k-points) to 41 s (bands at 130 k-points) on 16 vCPUs, summing to 85 s.", "PBEsol+U DFPT permittivity and Born charges with their ground state (23 atoms, 75 k-points, further k-points of its own for the field's response, spin-polarised): 86 s on 16 vCPUs (AMD EPYC).", "phono3py and FourPhonon, phonon Boltzmann transport with three-phonon scattering and randomly sampled four-phonon processes, after a fit of force constants to given forces (23 atoms, 250 three-phonon q-points): 7.0 min on 16 vCPUs (AMD EPYC).", "Together these used 18 vCPU-hours."]}}